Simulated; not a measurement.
{"material": "amorphous SiO₂/largely crystalline HfO₂ with an oxide layer of 75% B and 25% La", "family": "dipole layers between amorphous silica and largely crystalline hafnia", "design": {"dopant": "B", "codopant": "La", "share": 25}, "added_cations_1e14_per_cm2": {"B": 5.44, "La": 1.81}, "method": "Learned potentials made this structure. NEP89 quenched the two films, and PET-MAD relaxed them, and then, with every mass set to 25 u, melted the middle of the stack at 5000 K, held it at 3200 K for 4.5 ps, cooled it to 1400 K in 9 ps and then to 100 K, and relaxed it. r²SCAN at 500 eV (PAW, Γ point, dipole correction) then relaxed it for up to 12 steps, towards 0.12 eV/Å. Atoms tagged 0 stayed where the potentials put them, and those tagged 2 moved as one body. The undoped stacks' and crystalline oxides' values were calculated beforehand in the DFT code, with the same PAW files. A threshold shift is the vacuum step of a blank, which is the same stack with a layer of HfO₂, less this stack's.", "check_against_measurements": "This method missed its check: for six elements, differences between mean shifts were 0.32 V off, where 0.25 was allowed and predicting no change gives 0.44. That supports a large change's direction, and not its size. The other quantities are unchecked.", "limits": "There is no silicon channel, gate metal or fixed charge, and the layer was put at the interface by hand. The potentials have no explicit long-range electrostatics. PET-MAD's energies favour large dipoles more than r²SCAN's do, so it probably exaggerates differences between layers. The slab's free faces can set its gap. The melt's height is fixed by an assumed volume for each oxide, which the added thickness mostly repeats.", "note": "This is one small glass. Its step scatters from glass to glass by 0.6 to 1.2 V, depending on the layer, so only the mean of many is a prediction. A state's shares are as the DFT code divides it among the atoms, and another division would give other shares.", "zero_of_the_shifts": "The blank only adds HfO₂ to HfO₂, which should shift nothing, yet its vacuum step lies 0.26 ± 0.05 V from that of the stack with no layer, for an unknown cause. So the zero of these shifts is unsure by about that much, and those from the blank were mostly more negative than the measured ones.", "threshold_shift_of_all_cells_V": {"mean": -0.348, "standard_error": 0.078, "cells": 126, "mean_from_the_stack_with_no_layer": -0.085}, "r2SCAN": {"vacuum_step_hafnia_less_silica_eV": -0.001, "slab_gap_eV": 4.312, "highest_filled_state_shares": {"O": 0.96, "Si": 0.0, "Hf": 0.04, "B": 0.0, "La": 0.0}, "lowest_empty_state_shares": {"O": 0.37, "Si": 0.1, "Hf": 0.09, "B": 0.0, "La": 0.44}, "threshold_shift_V": -1.395, "largest_force_left_eV_per_angstrom": 0.108, "dopants": {"B": {"effective_coordination_number": 2.98, "oxygen_bond_angstrom": 1.374, "share_of_its_oxygens_on_Si": 0.35, "share_of_its_oxygens_on_Hf": 0.53}, "La": {"effective_coordination_number": 4.68, "oxygen_bond_angstrom": 2.402, "share_of_its_oxygens_on_Si": 0.1, "share_of_its_oxygens_on_Hf": 0.9}}, "Si_O_Si_bridges": 44, "oxygens_on_one_Si": 8, "O_O_bonds": 0}, "structure_from_the_learned_potentials": {"cell_angstrom": [10.5, 10.5, 29.0], "elements": "O O Si O Si O O O O O Si Si O O O O O O O Si O O Si O O O O O Si O O O O Si O Si O Si O O Si O O O Si O O O Si O Si Si Si Si Si O O O O O O O O O Si Si Si Si O Si O Si O O O Hf O O O O O O O Hf Hf O O O O O Hf Hf O O O O O O Hf Hf O O Hf O Hf O O Hf Hf O Hf Hf O O Hf O Hf O O Hf O O O O O O Hf O Hf O O Hf O O O Hf O Hf Hf O O Hf Hf O O O B La B O O O O B O La B B O O O O B O", "tags": "11101100100001111100010011001010101110101001101101000000001100000111111121221212111222211121221111211111122112211222122221212222112211121122211211111111111111111111", "positions_angstrom": [[2.543, 3.382, 11.771], [10.24, 4.673, 9.616], [1.951, 0.568, 9.572], [2.556, 7.418, 8.793], [0.436, 1.017, 11.962], [3.582, 9.795, 16.218], [2.048, 0.667, 7.966], [3.734, 3.728, 6.033], [1.713, 9.505, 9.926], [0.396, 8.59, 7.749], [4.088, 7.032, 8.443], [5.14, 9.681, 6.914], [4.251, 5.845, 7.356], [10.202, 2.311, 12.719], [5.721, 10.078, 12.466], [8.932, 1.734, 15.277], [0.192, 7.33, 10.019], [0.88, 5.499, 11.784], [7.866, 5.01, 7.644], [4.957, 4.532, 6.717], [5.914, 10.472, 8.116], [8.169, 0.037, 9.46], [1.022, 4.642, 8.607], [4.654, 8.32, 7.653], [6.535, 1.542, 10.883], [6.245, 8.855, 10.156], [7.579, 8.41, 7.944], [7.849, 2.363, 8.383], [7.867, 0.683, 14.783], [9.134, 9.117, 5.872], [7.109, 10.424, 16.044], [1.551, 3.405, 7.695], [7.238, 4.205, 10.002], [1.189, 8.236, 9.097], [8.044, 8.841, 11.983], [10.234, 5.933, 10.692], [5.495, 7.609, 12.25], [7.139, 3.821, 8.463], [3.526, 5.802, 11.854], [9.204, 5.132, 5.501], [2.312, 4.894, 11.277], [6.347, 9.361, 5.839], [3.873, 10.435, 6.241], [2.273, 4.908, 9.638], [6.426, 8.834, 11.746], [7.524, 7.031, 5.758], [6.138, 5.272, 11.924], [0.712, 1.28, 10.354], [2.306, 0.413, 6.383], [3.266, 1.209, 10.304], [7.704, 5.474, 6.095], [7.001, 9.549, 8.939], [0.225, 5.644, 5.888], [2.143, 3.384, 6.153], [7.676, 8.526, 6.319], [5.615, 3.677, 7.934], [6.231, 4.824, 5.689], [2.024, 1.841, 5.649], [4.895, 6.576, 9.797], [8.962, 2.172, 10.801], [0.423, 7.21, 5.432], [0.58, 5.734, 7.482], [1.295, 9.807, 5.717], [1.266, 4.502, 5.324], [0.193, 8.676, 6.157], [4.991, 6.308, 11.405], [7.602, 4.844, 11.419], [7.828, 1.57, 9.847], [8.717, 6.031, 11.262], [5.959, 1.174, 12.381], [4.518, 1.882, 12.558], [3.096, 1.862, 11.802], [9.187, 6.995, 21.842], [1.414, 1.872, 15.436], [7.437, 9.748, 23.615], [5.69, 8.459, 23.235], [1.863, 0.479, 18.11], [2.192, 4.475, 21.652], [7.575, 6.057, 16.007], [3.941, 2.065, 23.674], [9.64, 7.153, 15.632], [5.871, 6.491, 17.911], [9.393, 4.824, 15.05], [9.194, 3.216, 23.24], [0.439, 0.631, 22.141], [5.695, 4.467, 21.655], [0.443, 2.065, 23.668], [2.853, 2.749, 17.884], [0.323, 0.892, 20.043], [5.898, 9.102, 18.323], [9.188, 8.46, 23.234], [9.292, 7.276, 19.543], [3.934, 9.749, 23.609], [7.438, 7.308, 23.662], [5.951, 1.639, 17.848], [9.177, 0.885, 18.048], [3.962, 6.831, 20.125], [2.888, 8.364, 18.022], [7.439, 5.876, 22.135], [7.316, 0.021, 18.137], [8.625, 8.892, 18.492], [4.015, 1.47, 20.087], [5.686, 7.573, 19.59], [7.337, 0.993, 19.973], [2.883, 1.205, 16.473], [3.936, 7.31, 23.661], [3.939, 4.505, 23.607], [2.112, 1.94, 19.524], [9.313, 2.374, 19.417], [0.435, 9.751, 23.606], [3.938, 5.878, 22.135], [0.407, 4.905, 18.144], [7.394, 6.697, 20.111], [7.443, 2.063, 23.676], [3.94, 0.631, 22.147], [0.441, 4.506, 23.603], [2.081, 7.262, 19.445], [5.693, 9.718, 21.657], [2.19, 6.998, 21.837], [5.694, 3.214, 23.242], [2.192, 1.746, 21.853], [9.642, 3.323, 17.519], [5.689, 6.992, 21.845], [0.396, 6.064, 20.055], [2.187, 9.721, 21.651], [9.191, 4.47, 21.652], [2.192, 3.217, 23.238], [5.692, 1.742, 21.86], [10.316, 3.122, 15.621], [0.471, 8.587, 19.756], [9.19, 1.746, 21.856], [7.441, 0.628, 22.148], [0.597, 3.358, 19.564], [1.954, 0.964, 12.57], [6.539, 3.511, 16.468], [2.188, 8.462, 23.231], [2.358, 5.487, 18.572], [7.113, 4.856, 17.854], [0.438, 5.88, 22.13], [7.444, 4.504, 23.61], [9.183, 9.721, 21.655], [5.759, 2.556, 19.737], [0.12, 9.958, 18.354], [0.44, 7.31, 23.657], [10.027, 10.186, 12.179], [8.311, 3.78, 12.421], [8.883, 9.648, 12.725], [6.21, 7.993, 16.069], [5.702, 2.468, 16.708], [4.572, 2.291, 15.981], [5.237, 4.13, 18.7], [8.936, 5.682, 18.342], [6.92, 1.458, 13.656], [9.127, 2.779, 12.006], [7.62, 3.506, 19.403], [3.619, 4.792, 16.923], [10.44, 7.743, 16.577], [8.892, 5.963, 15.55], [1.267, 4.486, 16.389], [4.007, 7.446, 16.128], [8.505, 9.89, 14.007], [0.223, 9.072, 16.558], [3.429, 8.546, 16.768], [0.403, 7.024, 17.681]]}, "structure_after_r2SCAN": {"cell_angstrom": [10.5, 10.5, 29.0], "elements": "O O Si O Si O O O O O Si Si O O O O O O O Si O O Si O O O O O Si O O O O Si O Si O Si O O Si O O O Si O O O Si O Si Si Si Si Si O O O O O O O O O Si Si Si Si O Si O Si O O O Hf O O O O O O O Hf Hf O O O O O Hf Hf O O O O O O Hf Hf O O Hf O Hf O O Hf Hf O Hf Hf O O Hf O Hf O O Hf O O O O O O Hf O Hf O O Hf O O O Hf O Hf Hf O O Hf Hf O O O B La B O O O O B O La B B O O O O B O", "tags": "11101100100001111100010011001010101110101001101101000000001100000111111121221212111222211121221111211111122112211222122221212222112211121122211211111111111111111111", "positions_angstrom": [[2.43, 3.433, 11.749], [10.239, 4.673, 9.617], [1.894, 0.569, 9.561], [2.556, 7.418, 8.793], [0.377, 1.031, 11.934], [3.241, 10.923, 15.863], [2.048, 0.667, 7.966], [3.734, 3.728, 6.033], [1.717, 9.505, 9.924], [0.396, 8.59, 7.749], [4.088, 7.032, 8.443], [5.14, 9.681, 6.914], [4.251, 5.845, 7.356], [10.206, 2.377, 12.592], [5.737, 10.235, 12.534], [8.753, 2.623, 14.963], [0.189, 7.346, 9.99], [0.843, 5.564, 11.776], [7.866, 5.01, 7.644], [4.957, 4.532, 6.717], [5.914, 10.472, 8.116], [8.188, 0.032, 9.422], [1.022, 4.642, 8.607], [4.654, 8.32, 7.653], [6.374, 1.508, 10.673], [6.336, 8.914, 10.241], [7.579, 8.41, 7.944], [7.849, 2.363, 8.383], [7.783, 1.453, 14.568], [9.134, 9.117, 5.872], [6.876, 11.378, 15.804], [1.551, 3.405, 7.695], [7.185, 4.243, 9.997], [1.189, 8.236, 9.097], [7.964, 8.901, 12.327], [10.207, 5.969, 10.663], [5.382, 7.745, 12.258], [7.139, 3.821, 8.463], [3.512, 5.838, 11.847], [9.204, 5.132, 5.501], [2.275, 4.951, 11.275], [6.347, 9.361, 5.839], [3.873, 10.435, 6.241], [2.262, 4.948, 9.632], [6.409, 8.934, 11.845], [7.524, 7.031, 5.758], [6.161, 5.416, 11.917], [0.616, 1.246, 10.306], [2.306, 0.413, 6.383], [3.178, 1.279, 10.262], [7.704, 5.474, 6.095], [7.001, 9.549, 8.939], [0.225, 5.644, 5.888], [2.143, 3.384, 6.153], [7.676, 8.526, 6.319], [5.615, 3.677, 7.934], [6.231, 4.824, 5.689], [2.024, 1.841, 5.649], [4.9, 6.637, 9.804], [8.817, 2.153, 10.815], [0.423, 7.21, 5.432], [0.58, 5.734, 7.482], [1.295, 9.807, 5.717], [1.266, 4.502, 5.324], [0.193, 8.676, 6.157], [4.97, 6.402, 11.42], [7.601, 4.966, 11.367], [7.769, 1.543, 9.802], [8.669, 6.17, 11.115], [5.87, 1.334, 12.222], [4.422, 1.974, 12.454], [2.988, 1.923, 11.758], [8.841, 8.197, 21.51], [1.135, 3.034, 15.066], [7.092, 10.949, 23.284], [5.344, 9.66, 22.904], [1.488, 1.622, 17.744], [1.846, 5.677, 21.321], [7.303, 7.19, 15.633], [3.596, 3.267, 23.343], [9.442, 8.145, 15.226], [5.546, 7.585, 17.536], [9.009, 5.85, 14.618], [8.848, 4.418, 22.909], [0.093, 1.833, 21.81], [5.35, 5.668, 21.324], [0.097, 3.267, 23.338], [2.509, 3.88, 17.544], [-0.022, 2.027, 19.706], [5.536, 10.202, 18.024], [8.842, 9.661, 22.903], [8.949, 8.391, 19.212], [3.589, 10.951, 23.278], [7.093, 8.509, 23.331], [5.64, 2.746, 17.495], [8.815, 1.993, 17.748], [3.61, 7.967, 19.774], [2.498, 9.509, 17.655], [7.093, 7.078, 21.804], [6.959, 1.109, 17.878], [8.275, 10.006, 18.197], [3.67, 2.615, 19.74], [5.347, 8.646, 19.229], [6.987, 2.145, 19.662], [2.556, 2.339, 16.136], [3.591, 8.511, 23.33], [3.593, 5.706, 23.276], [1.762, 3.062, 19.176], [8.966, 3.486, 19.095], [0.089, 10.952, 23.275], [3.592, 7.08, 21.804], [0.067, 6.027, 17.814], [7.054, 7.786, 19.761], [7.098, 3.265, 23.345], [3.594, 1.833, 21.816], [0.095, 5.708, 23.272], [1.734, 8.406, 19.097], [5.347, 10.919, 21.326], [1.844, 8.199, 21.506], [5.348, 4.415, 22.911], [1.846, 2.947, 21.522], [9.281, 4.43, 17.175], [5.343, 8.193, 21.514], [0.068, 7.21, 19.713], [1.841, 10.923, 21.32], [8.846, 5.672, 21.321], [1.846, 4.419, 22.906], [5.347, 2.944, 21.529], [9.982, 4.209, 15.313], [0.128, 9.728, 19.418], [8.844, 2.947, 21.525], [7.095, 1.83, 21.817], [0.248, 4.485, 19.224], [1.898, 0.982, 12.528], [6.24, 4.612, 16.106], [1.842, 9.663, 22.9], [2.018, 6.637, 18.198], [6.805, 5.955, 17.495], [0.093, 7.082, 21.799], [7.098, 5.705, 23.279], [8.838, 10.922, 21.324], [5.417, 3.692, 19.392], [-0.233, 11.071, 18.009], [0.094, 8.512, 23.326], [9.979, 10.206, 12.211], [8.452, 3.966, 12.315], [8.804, 9.89, 12.854], [5.856, 9.086, 15.706], [5.393, 3.58, 16.364], [4.254, 3.407, 15.642], [4.912, 5.242, 18.314], [8.61, 6.791, 18.002], [6.846, 1.973, 13.315], [9.125, 2.855, 11.928], [7.279, 4.629, 19.054], [3.278, 5.922, 16.563], [10.11, 8.828, 16.22], [8.6, 7.026, 15.147], [0.879, 5.599, 16.036], [3.638, 8.568, 15.787], [8.391, 10.558, 13.952], [-0.184, 10.172, 16.2], [3.065, 9.68, 16.413], [0.046, 8.148, 17.353]]}, "run_times": ["melt and quench of 2 cells with the learned potential PET-MAD, 64 runs (164 atoms): 2,804 to 8,060 s each on 4 vCPUs (AMD EPYC, Intel Xeon).", "r²SCAN relaxation, 128 runs (164 atoms): 140 to 1,223 s each on 16 vCPUs (AMD EPYC, Intel Xeon).", "HSE06 single point, 4 runs (164 atoms): 433 to 554 s each on 16 vCPUs (AMD EPYC)."]}